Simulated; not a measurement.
{"formula": "SrYAgBr6", "space_group": "P-31c", "property": "refractive index and optical absorption", "method": {"name": "r²SCAN+rVV10 by independent particles, moved to HSE06's gap, without excitons, local fields, phonons or spin–orbit coupling", "program": "dft", "known_error": "In our tests on 54 crystals with direct gaps over 1.2 eV, it missed the refractive index measured below the gap by 3% on average, while Abbe numbers were about a quarter too high, and absorption near the edge was often only half the measured."}, "notes": ["The onsets rest on HSE06's gap, which is too narrow in such halides, and leave out excitons, which lower a real edge and so take back part of that error. In our tests on five, that gap lay from 1.5 eV under the measured edge of absorption to 0.3 above it.", "Coordinates of k are in the reciprocal axes of the conventional cell.", "The remaining notes are on the crystal's structure and ground state.", "r²SCAN+rVV10 puts Cu's and Ag's filled d levels too high, so such a compound's gap is typically 1 to 2 eV too narrow, and can close."], "structure": {"cell": {"a": 7.145, "c": 13.263}, "sites": [["Ag", "2c", "1/3", "2/3", 0.25], ["Sr", "2b", 0, 0, 0], ["Y", "2d", "2/3", "1/3", 0.25], ["Br", "12i", 0.0067, 0.3562, 0.6279]], "relaxed_in": "r²SCAN+rVV10", "starting_structure": "a calculated one from the Alexandria database"}, "values": {"refractive_index_at_long_wavelengths": 1.85, "electronic_permittivity": 3.43, "refractive_index_at_589_nm": 1.89, "refractive_index_at_589_nm_by_polarisation": {"across c": 1.9, "along c": 1.88}, "birefringence_at_long_wavelengths": 0.011, "birefringence_at_589_nm": 0.012, "abbe_number": 30, "onset_of_direct_absorption_at_1_per_μm_eV": 4.79, "onset_above_band_gap_eV": 0.11, "onset_of_direct_absorption_at_10_per_μm_eV": 4.95, "direct_absorption_at_589_nm_per_μm": 0, "efficiency_of_an_ideal_solar_cell_0.5_μm_thick_by_direct_absorption_percent": 0.0}, "ground_state": {"method": "r²SCAN+rVV10", "program": "dft", "energy_above_hull_meV_per_atom": 32, "magnetic_order": "none"}, "notes_on_the_results": {"notes": ["Every transition is moved up by 0.93 eV, which makes the least direct gap 4.74 eV, as in HSE06. The band gap in HSE06 is 4.68 eV, and without phonons nothing is absorbed between the two.", "The transition across r²SCAN+rVV10's least direct gap, at a point near k = (0.33, 0.33, 0.41), is weak: its Kane energy 2|p|²/m is 0.01 eV, as a mean over polarisations (0.02 across c and 0.00 along c). That is summed over the 2 transitions within about 0.03 eV of the lowest. The first transition at that point whose mean Kane energy is 1 eV or more lies 1.68 eV higher.", "Some polarisation reaches 1 per μm at 4.79 eV, and at 4.89 eV all of them do, a spread of 0.10 eV. By axis, it is first reached at 4.79 eV across c and 4.89 eV along c.", "Up to 12 eV, the mean ε₂, smoothed by 0.1 eV, has peaks of 0.88 at 5.0 eV, 4.5 at 6.5 eV and 5.8 at 8.0 eV."]}, "run_times": {"this_property": ["HSE06 single point with band energies (18 atoms, 12 k-points, bands at 4 k-points): 43 s on 16 vCPUs (Intel Xeon).", "r²SCAN+rVV10 single point with independent-particle optics (18 atoms, 48 k-points, 203 bands, k·p interpolation between the k-points): 4.1 min on 4 vCPUs (Intel Xeon).", "r²SCAN+rVV10 single point with independent-particle optics (18 atoms, 48 k-points, 1 k-point for the optics, 68 empty bands): 1.8 min on 4 vCPUs (Intel Xeon).", "Together these used 35 vCPU-minutes."]}}